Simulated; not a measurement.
{"formula": "KZnAs", "space_group": "P6_3/mmc", "property": "electric field gradients and quadrupole couplings", "method": {"name": "r²SCAN+rVV10", "program": "dft", "known_error": "In our tests on 74 crystals, 83 quadrupole couplings of various elements lay typically 10% from the measured ones, and within 25% four times in five, though small ones can be far off."}, "notes": ["The gradients are for atoms at rest. Vzz is the tensor's principal value of largest size. A coupling is the size of eQVzz/h, for the isotope's tabulated quadrupole moment Q (Stone, IAEA, INDC(NDS)-0833, 2021)."], "caution": "The crystal's structure or ground state is in some doubt; see the notes after the results.", "values": {"sites": {"K": {"Vzz_1e21_V_per_m2": -1.35, "asymmetry": 0.0, "isotope": "39K", "quadrupole_coupling_size_MHz": 1.96, "highest_NQR_line_MHz": 0.982}, "Zn": {"Vzz_1e21_V_per_m2": 12.7, "asymmetry": 0.0, "isotope": "67Zn", "quadrupole_coupling_size_MHz": 37.5, "highest_NQR_line_MHz": 11.2}, "As": {"Vzz_1e21_V_per_m2": -5.61, "asymmetry": 0.0, "Vzz_axis": "along c", "isotope": "75As", "quadrupole_coupling_size_MHz": 42.2, "highest_NQR_line_MHz": 21.1}}}, "structure": {"cell": {"a": 4.196, "c": 10.109}, "sites": [["K", "2a", 0, 0, 0], ["Zn", "2c", "1/3", "2/3", 0.25], ["As", "2d", "1/3", "2/3", 0.75]], "relaxed_in": "r²SCAN+rVV10", "starting_structure": "a measured one from the Crystallography Open Database"}, "ground_state": {"method": "r²SCAN+rVV10", "program": "dft", "energy_above_hull_meV_per_atom": 0, "magnetic_order": "none"}, "notes_on_the_results": {"notes": ["By Löwdin's projections, As's p orbital along the axis of Vzz holds 1.70 electrons, and the two across it 1.52 each on average. These counts move charge from anions to cations, so they compare only between sites with like neighbours, and to about 0.03 electron. In our tests an imbalance of under 0.2 electron followed the gradient poorly.", "The remaining notes are on the crystal's structure and ground state.", "At its size, the gap in r²SCAN+rVV10 is typically 20 to 40% too narrow, by our tests, and can be under half the real one."]}, "run_times": {"this_property": ["r²SCAN+rVV10 single point with electric field gradients (6 atoms, 324 k-points): 7 s on 4 vCPUs (AMD EPYC).", "r²SCAN+rVV10 single point (6 atoms, 324 k-points): 16 s on 4 vCPUs (AMD EPYC).", "Together these used 92 vCPU-seconds."]}}